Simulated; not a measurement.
{"formula": "TaFeRuGa", "space_group": "F-43m", "property": "electronic permittivity and Born charges", "method": {"name": "HSE06 perturbation theory, with the ions held, on the structure from r²SCAN", "program": "dft", "known_error": "In our tests of HSE06 on 19 crystals without moments, the electronic permittivity was typically 2% from the measured one, and at worst 35% too low."}, "notes": ["The indices and the reflectance, at normal incidence, hold well below the gap and above the vibrations, and the polarisability is by Clausius and Mossotti's relation.", "The structure's stability wasn't tested in HSE06.", "The values leave out spin–orbit coupling.", "The remaining notes are on the crystal's structure and ground state.", "r²SCAN puts the magnetic metals Cr, Fe and Co too low in energy beside many of their compounds, so one that has been made can seem unstable, most of all where that element is among its competing phases.", "In an intermetallic compound, boride, carbide or silicide of a transition metal, the gap in r²SCAN can be too wide as well as too narrow."], "caution": "Some of these results are doubtful; see the notes after them.", "structure": {"cell": {"a": 6.025}, "sites": [["Ta", "4a", 0, 0, 0], ["Fe", "4c", 0.25, 0.25, 0.25], ["Ru", "4d", 0.75, 0.75, 0.75], ["Ga", "4b", 0.5, 0.5, 0.5]], "relaxed_in": "r²SCAN", "starting_structure": "a calculated one from the Open Quantum Materials Database"}, "values": {"electronic_permittivity": 20.6, "refractive_index": 4.54, "principal_refractive_indices": [4.538, 4.538, 4.538], "birefringence": 0.0, "reflectance_below_the_gap": 0.408, "electronic_polarisability_Å3_per_formula_unit": 11.3, "electronic_permittivity_tensor": [[20.6, 0, 0], [0, 20.6, 0], [0, 0, 20.6]], "born_charges_e": [{"site": "Ta", "mean": 6.9}, {"site": "Fe", "mean": -3.66}, {"site": "Ru", "mean": -6.19}, {"site": "Ga", "mean": 2.95}]}, "ground_state": {"method": "r²SCAN", "program": "dft", "energy_above_hull_meV_per_atom": 66, "magnetic_order": "none"}, "notes_on_the_results": {"notes": ["Where the gap without exact exchange is narrow or closed, as it is here, HSE06's electronic permittivity can be far off."]}, "run_times": {"this_property": ["HSE06 single point (4 atoms, 5×5×5 k-mesh): 7 s on 16 vCPUs (AMD EPYC).", "HSE06 DFPT permittivity and Born charges with their ground state (4 atoms, 5×5×5 k-mesh, 6×6×6 k-mesh for the field's response in a reduced basis, 10×10×10 k-mesh for the sum of the electric susceptibility, 3×3×3 k-mesh for the exact exchange in that response): 1.9 min on 16 vCPUs (AMD EPYC).", "Together these used 32 vCPU-minutes."]}}